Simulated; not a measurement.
{"film": "W", "face": "W(110)", "precursor": "W(C6H6)2", "co_reactants": ["O2", "H2"], "abbreviations": {"C6H6": "benzene, C6H6"}, "about": "A calculated cycle of thermal atomic layer deposition (ALD), in growth on one face of the film itself, so it says nothing of nucleation on another material. Its values are calculated, and use a measurement only where they say so. The precursor and the process may never have been tried, and volatility wasn't calculated. * marks an adsorbed species, (g) a gas and (s) a solid. Formulas show which atoms are joined, and no multiple bonds.", "caveat": "In rev-vdW-DF2's tests of this slab with Cl, CO and an adatom, a finer k-mesh than the energies' moved an energy of adsorption by up to 0.04 eV (2.1%), a wider cell (where the site was the same) by 0.010 eV (0.5%), and more held layers by 0.02 eV (0.8%), where the percentages are of those energies' mean size.", "series": ["Thermal ALD on W(110) with O2 and then H2, in which the metal's precursor changes", "Thermal ALD on W(110) from W(C6H6)2, in which the co-reactant changes", "Thermal ALD from W(C6H6)2 and O2 and then H2, in which the film or its face changes"], "conditions": "W(C6H6)2 at 10 Pa for 2 s, then O2 at 100 Pa for 10 s, then H2 at 100 Pa for 10 s, each followed by 5 s in vacuum.", "method": {"slab": "The slab was cut from the crystal at rev-vdW-DF2's lattice (a = 3.172 Å), and is 6.7 Å thick, with its lowest 50% of atoms held.", "dft": "Plane-wave PAW DFT in our DFT code. Each adsorbed fragment and each step was calculated alone on a slab about 11 to 14 Å wide. Learned potentials proposed poses and paths, and rev-vdW-DF2 gave the structures and the adsorbates' harmonic vibrations. r²SCAN+rVV10, optB88-vdW and RPBE are single points on those. optB88-vdW is close kin to rev-vdW-DF2, so their agreement shows little. RPBE has no dispersion, and can leave a molecule unbound on those structures, which acts as a false barrier to its landing, so its kinetics means little for bulky precursors.", "network": "The steps were listed by rule: the loss of each ligand, the scissions of small fragments, chosen transfers of H and of ligands, and the ways to volatile products. A step outside that list may be faster. A metal complex or silane that any of our cycles doses is taken only in the pose in which it lands, even where a step makes it on the face. Some have a form that is lower by 0.2 to about 2 eV, so such a step can be far too slow. A larger ligand breaks down only by the one or two routes that a rough search with the learned potential PET-MAD found easiest, and takes H in one order. That choice matters: for one Ru precursor, adding other cycles' carbon fragments cut the growth 7 to 600 times, and the precursor's own deposition thousands of times.", "rates": "Harmonic transition-state theory, on the adsorbates' own modes less a saddle's lowest, with those under 50 cm⁻¹ raised to that, and ideal gases with their full entropy. There's no tunnelling, and equivalent paths count once. Diffusion and a molecule's landing in its adsorbed state are assumed to have no barrier. An atom joins or leaves a solid, with no barrier, as a bare adatom. On a flat face a lone one usually lies well above the solid, so the last ligand may leave more easily at a real step or island. A metal atom can also do so with one of the face's O, as at a kink, and in a further run with one halogen. Either can give etching, which may or may not be real. Where DFT's layers of a compound film's own elements, or of Al or Zn, gather into islands, atoms also pass straight between those and the solids, which can speed etching as well as growth, though a step's values are a lone adatom's. Other atoms first have to leave theirs.", "simulation": "Our own mean-field rate equations, with 15 sites a nm² and nothing fitted to measurements, ran from the clean face for up to 100 cycles. Residues can go on building up for thousands, so even a growth that isn't marked as still changing may later fall, or stop. By-products never return, one with a metal, Si or B but no C or H leaves no faster than its vapour pressure in that functional allows (where it isn't also a reactant, and the calculated solids and 100 Pa of O2 can make it up; RPBE's is often many powers of ten above the others', and can give false etching), and the face keeps its structure. In a cycle, residues stay on top and block the face, and a solid that their chemical potentials favour is only noted. The precursor was also run by itself, on the steps that all its cycles on this face share, and once more with its metal's carbides, nitrides, oxides and phosphides free to grow and one atomic layer of the film within reach. Any carbon of its own can also become graphite, with no barrier, in a third such run, and in no other. In those three its own O, and its N except on a nitride, are crowded as its other fragments are. No other solid has a surface of its own, so the model can miss the growth of an oxide that ends a real window. The cycles ended sooner only where they repeated exactly, or were very slow to integrate. Any others are marked as still changing if their deposit varied by over 5% plus 0.005 atoms a nm² in the last 30, unless they swing. A swing's mean can depend on the time steps. Bare foreign adatoms that are under 1e-20 a site name no solid, unless the face also holds islands of them, or bare carbon chains.", "crowding": "A fragment's binding weakens as in DFT's layers of it, or of one with the same two or more atoms other than H, and steeply beyond the densest, which a small cell can make too sharp for a large ligand. Any other, and NH3, is raised by the layer's spreading pressure times its van der Waals footprint, and if it's volatile by at most its binding. Any attraction in DFT's layers is left out, unless single atoms gather into islands. A gas with a calculated vapour pressure counts as volatile above 1e-4 Pa, a sharp switch that can itself start or stop the growth. Only this cycle's own layers lend their curves, so another cycle on this face may crowd the same fragment differently. A molecule that may lie on top of the layer takes almost no room, so one that evaporates slowly can pile up past a layer. A metal complex's saddle is raised as its reactants are, and any other by the mean of its two sides. There are no hydrogen bonds between unlike species, so NH3 and H2O are hindered too much. In 5678 of our rev-vdW-DF2 calculations of a fragment or a saddle in a layer of another, made after this rule was chosen, the mean rise was 0.52 eV, and 0.80 eV by this rule, whose mean error was 0.50 eV (77% of the rises' mean size). 40% of those layers were of O, CO, Cl or F, and 75% on pure metals. A full layer can jam, since a step's products need their whole size in it, which can give a false lack of growth. Growth can be very sensitive to those sizes: making one residue 7% smaller cut one cycle's a hundredfold, and giving fragments that differ only in H their own sizes, in place of one, moved some onsets by over 200 K, in several functionals alike. The model also assumes that H crowds only H, that bare metal atoms crowd only each other, that a co-reactant's own O, N, halogen, Si, B, Al or Zn species crowd only each other (but for O beside a halide or oxide precursor), and that all the rest crowd each other. In DFT's layers those groups do crowd each other. The assumption stands in for a real layer's defects and for reactions on top of it, so the groups' amounts can add up to more than a real face holds. One further run has a single group. Where a layer was calculated in two cells, and its lone fragment binds more strongly in the wider one than in the narrower, that gain is left out, as is any smaller repulsion."}, "checks_against_measurements": ["This model missed our pass mark against published processes (70% of each outcome right, and temperatures within 50 K, better than guessing their median and 75% in order). So did an earlier version, whose cases guided its changes. It ran at its own doses, on flat faces, and is fitted to no case, but wasn't built blind to any. Growth counted, self-limited or not, at any temperature that the paper tried, unless one foreign solid stayed favoured. The figures are rev-vdW-DF2's. Its new cases are too few for a pass. Of 6 processes that grew the metal, it grew it in 3, but all of those are just old cases with one more dose. In 6 that grew an oxide or a nitride, it grew no metal, but nothing else either. For 7 precursors, its temperatures of decomposition were a mean 219 K from the published ones (42% of the absolute temperature; +162 K with its sign), or 120 K (23%; +40 K) if their carbon can become graphite, against 85 K for guessing their median. Many of the published ones are only upper bounds, and one is disputed. On the old cases, which are no test of the changes, it grew the metal in 19 of the 24 that did (RPBE in 4, and rev-vdW-DF2 in 2 if every adsorbate crowds every other), and wrongly in 3 of the 11 that didn't. It was off by 78 K (16%; +58 K) in 18 lowest reported temperatures of growth, against 47 K for guessing, and by 267 K (50%; +255 K) in 8 of decomposition, or 126 K (24%; +37 K) with graphite, against 86 K. Temperatures outside 50 to 650 °C count as those ends, and without graphite 9 of the 15 precursors didn't decompose below 650 °C. Most of the processes that grew the metal burn the ligands of Ru, Rh or Ir, and none confirms the model's growth from a chloride, or of a silicide or an aluminide.", "The model also missed our pass mark on published processes for Co, Cu, Ni, Pt, W and four nitrides, with no silicide or aluminide among them. They were listed beforehand, but the model was then changed after runs on closely related cycles, and a few weren't calculated. In rev-vdW-DF2 it grew the metal in 13 of 15 that did (7 if every adsorbate crowds every other, and 4 in RPBE), though two of those were only a Cu precursor's own decomposition. The count stayed at 13 until more of nitrogen's steps were added, which made it 14, but that came after these results had been seen, so the gain is no test. It grew the metal in just 2 of 12 more that had been set aside as poorer tests. It grew a conducting nitride in 2 of 10 that did, and only from 450 °C. Of 28 that gave an oxide, another nitride or nothing, it wrongly grew the conductor in 11 (4 with that crowding), and nothing in 14. With O₂ or O₃ as the only co-reactant, all 12 processes of Co, Cu, Ni and W really gave oxides, but it gave the metal in 7. It was off by a mean 122 K (23% of the absolute temperature; +89 K with its sign) in 11 lowest reported temperatures of growth, most of all on the nitrides, against 79 K for guessing their median. In 11 temperatures of decomposition, many only bounds and none on Cu or Ni, it was off by 264 K (51%; +264 K), or 135 K (26%; +84 K) with graphite, against 66 K. Those figures count as 650 °C the 2 that didn't grow below that, and the 7 that didn't decompose (1 with graphite).", "Against the tabulated enthalpies of 26 whole reactions of 12 precursors (halides, carbonyls and RuO₄), for each molecule of precursor, the mean absolute error was 1.57 eV (47% of the mean size) in rev-vdW-DF2, 1.59 (47%) in r²SCAN+rVV10, 1.94 (57%) in optB88-vdW and 1.76 (52%) in RPBE. Every one was too far uphill in every method, so the methods' spread doesn't show this error. VASP repeated three of them in all but RPBE, and was a further 0.05 to 0.36 eV uphill (2% to 13% of the error). In rev-vdW-DF2, 93 differences between them of over 0.3 eV (5.1 on average) were 15% off, and 95% had the right sign. So rev-vdW-DF2 missed our pass mark (0.5 eV and 15%). For 3 that burn two precursors' ligands, the mean absolute error was 5.53 eV (8.9% of the mean size) in rev-vdW-DF2, 4.46 (7.1%) in r²SCAN+rVV10, 5.67 (9.1%) in optB88-vdW and 4.88 (7.8%) in RPBE. So rev-vdW-DF2 missed our pass mark (the same).", "Against 15 barriers of small molecules on Ru, Rh, Ir and NiAl, derived from measurements (three are those of functionals that match molecular beams, one of them RPBE), the mean absolute error was 0.41 eV (46% of the mean size) in rev-vdW-DF2, 0.50 (55%) in r²SCAN+rVV10, 0.35 (39%) in optB88-vdW and 0.16 (18%) in RPBE. On average rev-vdW-DF2 put the 7 from the gas 0.56 eV (77%) too low, the 5 splittings on the surface 0.29 eV (31%) too low and the 3 recombinations 0.28 eV (22%) too high. In rev-vdW-DF2, 29 differences between them of over 0.2 eV (0.87 on average) were 58% off, and 86% had the right sign. So rev-vdW-DF2 missed our pass mark (0.2 eV and 25%, with differences under 50% off and 85% right in sign). RPBE met it. Trends between faces are barely tested. No measured case had a halogen, a precursor or a large ligand, or was on Mo or a silicide.", "Against 9 binding energies of H, O and small molecules on Ru, Rh and Ir, derived from measurements, the mean absolute error was 0.33 eV (29% of the mean size) in rev-vdW-DF2, 0.49 (43%) in r²SCAN+rVV10, 0.33 (29%) in optB88-vdW and 0.29 (25%) in RPBE. In rev-vdW-DF2, all of them were too strong. RPBE's error is mostly that of NH₃ and two alkanes, which it binds too weakly or not at all. In rev-vdW-DF2, 7 differences between them of over 0.2 eV (0.61 on average) were 25% off, and 100% had the right sign. So rev-vdW-DF2 missed our pass mark (0.2 eV and 25%, with differences under 50% off and 85% right in sign). Trends between faces are barely tested. No measured case had a halogen, a precursor or a large ligand, or was on Mo or a compound."], "this_network": {"fragments": 73, "steps": {"with a saddle": 125, "with an estimated top": 4}, "layers": 11}, "how_steps_are_given": "Each functional's list is the reaction energy and the barrier (electronic, in eV), and log10 of the rate constant per second at 200, 300 and 400 °C. All are for the bare face, and count from reactants that lie apart, so crowding changes them. A rate is the constant times each reactant's coverage, and a landing's is for one site at its dose's pressure. The bonds and the prefactor are rev-vdW-DF2's, and the prefactor goes with the electronic barrier at 300 °C. The lists of fastest steps rank only scissions, chosen transfers and desorption, and not additions or most other reverse steps, which may be faster.", "cycle": {"simulation": "rev-vdW-DF2's at 350 °C", "outcome": "self-limited growth", "its last cycle's balance for each W atom, to two figures, without traces but with side reactions, which an endless supply of gas can make huge": "W(C6H6)2(g) + 7.4 O2(g) → W(s) + 0.96 C6H6(g) + 6.2 CO2(g) + 0.78 H2(g) + 2.3 H2O(g)", "route": "One closed route along that cycle's net flows, for one unit of W. Others run beside it, so its net reaction needn't be the balance. On balance this route takes up no H2.", "net": {"reaction": "W(C6H6)2(g) + 15/2 O2(g) → W(s) + C6H6(g) + 6 CO2(g) + 3 H2O(g)", "electronic energy, and free energy at 200, 300 and 400 °C with each gas at 1 bar, in eV": {"rev-vdW-DF2": [-33.34, -34.06, -34.26, -34.47], "r²SCAN+rVV10": [-33.16, -33.89, -34.09, -34.29], "optB88-vdW": [-33.43, -34.15, -34.36, -34.56], "RPBE": [-33.18, -33.9, -34.1, -34.31]}, "agreement": "The functionals agree on the sign at 300 °C, where they differ by up to 0.27 eV, or 1% of its mean size.", "by_other_methods": {"about": "Enthalpy at 298 K, partly from measurement. The gases and the solid's free atoms are in each method, in Gaussians, with rev-vdW-DF2's vibrations. The atoms condense by their elements' measured enthalpies of sublimation (CRC Handbook, 2000), and a compound forms from its elements in rev-vdW-DF2. It has no spin–orbit coupling, whose lowering of a heavy atom would put deposition further downhill. No rate or simulation uses it. Against the tabulated enthalpies of 12 reductions of gaseous halides and oxides by H₂, the mean absolute error was 0.46 eV (20% of the mean size) in ωB97M-V, 0.55 (23%) in ωB97M(2) and 0.35 (15%) in CCSD(T). So ωB97M-V missed our pass mark (0.5 eV and 15%). On the 26 reactions by which the slabs' methods were checked, the mean absolute error was 0.72 eV (21% of the mean size) in ωB97M-V, 0.85 (25%) in ωB97M(2) and 0.32 (9.4%) in CCSD(T). On the 3 that burn ligands, the mean absolute error was 1.68 eV (2.7% of the mean size) in ωB97M-V, 1.68 (2.7%) in ωB97M(2) and 0.32 (2.1%) in CCSD(T) (on the 1 that gave a value). No scored case had Rh or Ir.", "enthalpy_at_25_°C_eV": {"CCSD(T)": -34.94, "ωB97M-V": -34.95, "ωB97M(2)": -33.98}}}, "doses": [{"dose": "W(C6H6)2", "sum": "W(C6H6)2(g) → W(s) + C6H6(g) + 3 H2(g) + 3 C2*", "steps": [{"step": "W(C6H6)2(g) → W(C6H6)2*", "rev-vdW-DF2": [-1.89, 0.0, 3.6, 3.6, 3.6], "r²SCAN+rVV10": [-2.2, 0.0, 3.6, 3.6, 3.6], "optB88-vdW": [-1.69, 0.0, 3.6, 3.6, 3.6], "RPBE": [-0.03, 0.0, 1.2, 1.1, 1.2]}, {"step": "W(C6H6)2* → W(cyclo[CCHCHCHCHCH])(C6H6)* + H*", "rev-vdW-DF2": [-4.67, 0.62, 7.3, 8.2, 8.9], "r²SCAN+rVV10": [-5.17, 0.58, 7.7, 8.6, 9.2], "optB88-vdW": [-4.54, 0.68, 6.7, 7.7, 8.4], "RPBE": [-3.76, 0.66, 7.0, 7.9, 8.6], "bonds_at_the_saddle": "C–H 1.58 Å", "log10_prefactor": 13.7}, {"step": "W(cyclo[CCHCHCHCHCH])(C6H6)* → W(C6H6)* + cyclo[CCHCHCHCHCH]*", "rev-vdW-DF2": [0.29, 0.99, 2.4, 4.4, 5.8], "r²SCAN+rVV10": [0.24, 1.16, 0.7, 3.0, 4.6], "optB88-vdW": [0.33, 0.84, 4.1, 5.8, 7.0], "RPBE": [0.33, 0.49, 7.8, 8.9, 9.6], "bonds_at_the_saddle": "W–C 3.14 Å", "log10_prefactor": 13.2}, {"step": "W(C6H6)* → W* + C6H6*", "rev-vdW-DF2": [-0.04, 0.43, 8.0, 8.9, 9.5], "r²SCAN+rVV10": [-0.08, 0.52, 6.9, 8.0, 8.8], "optB88-vdW": [-0.1, 0.33, 9.0, 9.7, 10.2], "RPBE": [-0.19, 0.36, 8.7, 9.5, 10.0], "bonds_at_the_saddle": "W–C 3.37 Å", "log10_prefactor": 12.6}, {"step": "C6H6* → C6H6(g)", "rev-vdW-DF2": [2.53, 2.53, -10.4, -5.7, -2.4], "r²SCAN+rVV10": [2.95, 2.95, -14.9, -9.3, -5.5], "optB88-vdW": [2.29, 2.29, -7.8, -3.5, -0.6], "RPBE": [0.97, 0.97, 6.2, 8.0, 9.3], "log10_prefactor": 16.6}, {"step": "cyclo[CCHCHCHCHCH]* → CHCHCHCHCCH*", "rev-vdW-DF2": [-1.36, 0.68, 6.4, 7.5, 8.3], "r²SCAN+rVV10": [-1.63, 0.62, 7.0, 8.0, 8.8], "optB88-vdW": [-1.19, 0.76, 5.5, 6.8, 7.7], "RPBE": [-1.3, 0.73, 5.8, 7.0, 7.9], "bonds_at_the_saddle": "C–C 1.99 Å", "log10_prefactor": 13.5}, {"step": "CHCHCHCHCCH* → CHCCHCHCCH* + H*", "rev-vdW-DF2": [-1.1, 0.47, 8.9, 9.7, 10.2], "r²SCAN+rVV10": [-1.24, 0.48, 8.9, 9.7, 10.2], "optB88-vdW": [-1.13, 0.5, 8.7, 9.5, 10.0], "RPBE": [-1.23, 0.54, 8.2, 9.1, 9.8], "bonds_at_the_saddle": "C–H 1.46 Å", "log10_prefactor": 13.9}, {"step": "CHCCHCHCCH* → CHCCHCHC* + CH*", "rev-vdW-DF2": [-0.09, 1.0, 3.0, 4.8, 6.1], "r²SCAN+rVV10": [-0.24, 0.99, 3.1, 4.9, 6.2], "optB88-vdW": [-0.05, 1.05, 2.4, 4.3, 5.7], "RPBE": [-0.01, 1.13, 1.5, 3.6, 5.0], "bonds_at_the_saddle": "C–C 2.05 Å", "log10_prefactor": 13.6}, {"step": "CHCCHCHC* → CCHCHC* + CH*", "rev-vdW-DF2": [-0.34, 0.93, 4.2, 5.8, 7.0], "r²SCAN+rVV10": [-0.53, 0.94, 4.1, 5.8, 6.9], "optB88-vdW": [-0.33, 0.95, 4.0, 5.7, 6.9], "RPBE": [-0.42, 0.95, 4.0, 5.7, 6.9], "bonds_at_the_saddle": "C–C 2.03 Å", "log10_prefactor": 14.0}, {"step": "CCHCHC* → CCHCC* + H*", "rev-vdW-DF2": [-0.03, 0.98, 3.6, 5.2, 6.4], "r²SCAN+rVV10": [-0.11, 1.03, 3.1, 4.8, 6.0], "optB88-vdW": [0.05, 1.07, 2.7, 4.5, 5.7], "RPBE": [0.05, 1.08, 2.6, 4.4, 5.6], "bonds_at_the_saddle": "C–H 1.41 Å", "log10_prefactor": 13.9}, {"step": "CCHCC* → CHC* + C2*", "rev-vdW-DF2": [-1.31, 0.26, 10.4, 10.8, 11.1], "r²SCAN+rVV10": [-1.62, 0.16, 11.5, 11.7, 11.9], "optB88-vdW": [-1.29, 0.31, 9.8, 10.4, 10.7], "RPBE": [-1.33, 0.33, 9.7, 10.2, 10.6], "bonds_at_the_saddle": "C–C 1.80 Å", "log10_prefactor": 13.1}, {"step": "CHC* → C2* + H*", "rev-vdW-DF2": [-0.15, 1.0, 3.8, 5.5, 6.7], "r²SCAN+rVV10": [-0.28, 1.04, 3.5, 5.2, 6.4], "optB88-vdW": [-0.13, 1.04, 3.5, 5.2, 6.4], "RPBE": [-0.12, 1.08, 3.0, 4.9, 6.1], "bonds_at_the_saddle": "C–H 1.61 Å", "log10_prefactor": 14.3}, {"step": "CH* → C* + H*", "times": "2", "rev-vdW-DF2": [0.11, 1.28, 0.6, 2.8, 4.4], "r²SCAN+rVV10": [0.01, 1.27, 0.7, 2.9, 4.4], "optB88-vdW": [0.17, 1.33, 0.1, 2.3, 4.0], "RPBE": [0.25, 1.32, 0.2, 2.5, 4.1], "bonds_at_the_saddle": "C–H 1.58 Å", "log10_prefactor": 14.1}, {"step": "2 C* → C2*", "rev-vdW-DF2": [-0.17, 1.71, -4.8, -1.7, 0.5], "r²SCAN+rVV10": [-0.07, 1.87, -6.5, -3.1, -0.7], "optB88-vdW": [-0.24, 1.65, -4.1, -1.1, 1.0], "RPBE": [-0.37, 1.5, -2.5, 0.2, 2.2], "bonds_at_the_saddle": "C–C 2.04 Å", "log10_prefactor": 13.4}, {"step": "2 H* → H2*", "times": "3", "rev-vdW-DF2": [1.03, 1.07, 2.5, 4.6, 6.0], "r²SCAN+rVV10": [1.21, 1.23, 0.6, 3.0, 4.8], "optB88-vdW": [1.0, 1.05, 2.8, 4.7, 6.1], "RPBE": [1.01, 1.06, 2.7, 4.7, 6.1], "bonds_at_the_saddle": "H–H 1.05 Å", "log10_prefactor": 14.0}, {"step": "H2* → H2(g)", "times": "3", "rev-vdW-DF2": [0.43, 0.43, 10.3, 11.0, 11.5], "r²SCAN+rVV10": [0.58, 0.58, 8.8, 9.7, 10.4], "optB88-vdW": [0.37, 0.37, 11.0, 11.5, 11.9], "RPBE": [0.25, 0.25, 12.2, 12.6, 12.8], "log10_prefactor": 14.8}, {"step": "W* → W(s)", "reaction_energy_eV": {"rev-vdW-DF2": -1.3, "r²SCAN+rVV10": -1.36, "optB88-vdW": -1.22, "RPBE": -1.2}}]}, {"dose": "O2", "sum": "15/2 O2(g) + 3 C2* → 6 CO2(g) + 3 O*", "steps": [{"step": "O2(g) → O2*", "times": "15/2", "rev-vdW-DF2": [-1.62, 0.0, 5.2, 5.1, 5.1], "r²SCAN+rVV10": [-1.41, 0.0, 5.2, 5.1, 5.1], "optB88-vdW": [-1.65, 0.0, 5.2, 5.1, 5.1], "RPBE": [-1.17, 0.0, 5.2, 5.1, 5.1]}, {"step": "O2* → 2 O*, with no saddle by assumption", "times": "15/2", "note": "Many starts of O2* fell apart as they relaxed on the learned potential PET-MAD, so the simulation lets it split and rejoin with no saddle, beside any path that has one. DFT didn't test that.", "reaction_energy_eV": {"rev-vdW-DF2": -6.97, "r²SCAN+rVV10": -7.58, "optB88-vdW": -6.98, "RPBE": -6.43}}, {"step": "C2* + O* → CCO*", "times": "3", "rev-vdW-DF2": [2.29, 2.89, -17.4, -12.1, -8.3], "r²SCAN+rVV10": [2.57, 3.2, -20.7, -14.8, -10.6], "optB88-vdW": [2.31, 2.9, -17.4, -12.1, -8.3], "RPBE": [2.12, 2.87, -17.2, -11.9, -8.1], "bonds_at_the_saddle": "C–O 1.58 Å", "log10_prefactor": 13.4}, {"step": "CCO* → CO* + C*", "times": "3", "rev-vdW-DF2": [-0.27, 0.83, 4.9, 6.5, 7.6], "r²SCAN+rVV10": [-0.43, 0.89, 4.3, 6.0, 7.1], "optB88-vdW": [-0.26, 0.77, 5.6, 7.0, 8.0], "RPBE": [-0.22, 0.62, 7.2, 8.3, 9.2], "bonds_at_the_saddle": "C–C 1.76 Å", "log10_prefactor": 13.8}, {"step": "C* + O* → CO*", "times": "3", "rev-vdW-DF2": [1.85, 2.49, -13.0, -8.4, -5.2], "r²SCAN+rVV10": [2.06, 2.76, -15.9, -10.8, -7.2], "optB88-vdW": [1.81, 2.45, -12.6, -8.0, -4.9], "RPBE": [1.53, 2.36, -11.6, -7.2, -4.2], "bonds_at_the_saddle": "C–O 1.88 Å", "log10_prefactor": 13.5}, {"step": "CO* + O* → CO2*", "times": "6", "rev-vdW-DF2": [1.52, 1.69, -5.3, -2.2, 0.0], "r²SCAN+rVV10": [1.7, 1.89, -7.4, -3.9, -1.4], "optB88-vdW": [1.53, 1.68, -5.2, -2.1, 0.1], "RPBE": [1.56, 1.71, -5.5, -2.4, -0.1], "bonds_at_the_saddle": "C–O 1.69 Å", "log10_prefactor": 12.7}, {"step": "CO2* → CO2(g)", "times": "6", "rev-vdW-DF2": [1.63, 1.63, -0.7, 2.3, 4.4], "r²SCAN+rVV10": [1.89, 1.89, -3.5, 0.0, 2.4], "optB88-vdW": [1.58, 1.58, -0.2, 2.7, 4.7], "RPBE": [0.7, 0.7, 9.2, 10.4, 11.3], "log10_prefactor": 16.6}]}, {"dose": "H2", "sum": "3 H2(g) + 3 O* → 3 H2O(g)", "steps": [{"step": "H2(g) → H2*", "times": "3", "rev-vdW-DF2": [-0.43, 0.0, 5.8, 5.7, 5.7], "r²SCAN+rVV10": [-0.58, 0.0, 5.8, 5.7, 5.7], "optB88-vdW": [-0.37, 0.0, 5.8, 5.7, 5.7], "RPBE": [-0.25, 0.0, 5.8, 5.7, 5.7]}, {"step": "H2* → 2 H*", "times": "3", "rev-vdW-DF2": [-1.03, 0.04, 13.0, 13.1, 13.0], "r²SCAN+rVV10": [-1.21, 0.02, 13.0, 13.1, 13.1], "optB88-vdW": [-1.0, 0.06, 12.9, 12.9, 12.9], "RPBE": [-1.01, 0.05, 13.0, 13.0, 13.0], "bonds_at_the_saddle": "H–H 1.05 Å", "log10_prefactor": 13.4}, {"step": "H* + O* → OH*", "times": "3", "rev-vdW-DF2": [1.28, 1.82, -5.5, -2.1, 0.2], "r²SCAN+rVV10": [1.41, 1.96, -6.9, -3.3, -0.8], "optB88-vdW": [1.27, 1.85, -5.8, -2.4, 0.0], "RPBE": [1.29, 1.79, -5.1, -1.8, 0.5], "bonds_at_the_saddle": "O–H 1.16 Å", "log10_prefactor": 13.9}, {"step": "OH* + H* → H2O*", "times": "3", "rev-vdW-DF2": [1.32, 1.77, -4.9, -1.6, 0.7], "r²SCAN+rVV10": [1.53, 1.97, -6.9, -3.3, -0.8], "optB88-vdW": [1.3, 1.81, -5.2, -1.9, 0.4], "RPBE": [1.08, 1.69, -4.0, -0.9, 1.3], "bonds_at_the_saddle": "O–H 1.18 Å", "log10_prefactor": 14.0}, {"step": "H2O* → H2O(g)", "times": "3", "rev-vdW-DF2": [0.72, 0.72, 8.2, 9.3, 10.1], "r²SCAN+rVV10": [0.86, 0.86, 6.7, 8.2, 9.1], "optB88-vdW": [0.72, 0.72, 8.2, 9.4, 10.1], "RPBE": [0.33, 0.33, 12.4, 12.8, 13.1], "log10_prefactor": 15.7}]}]}, "competing_reactions": {"fastest_steps_of_each_reactant_and_ligand": {"W(C6H6)2*": [{"step": "W(C6H6)2* → W(cyclo[CCHCHCHCHCH])(C6H6)* + H*", "values": "as above"}, {"step": "W(C6H6)2* → W(C6H6)* + C6H6*", "note": "Its top isn't a converged saddle, but is held where a learned potential's was.", "rev-vdW-DF2": [-4.34, 2.4, 4.0, 5.1], "r²SCAN+rVV10": [-4.84, 0.85, 3.0, 4.5, 5.5], "optB88-vdW": [-4.17, 0.89, 2.6, 4.1, 5.2], "RPBE": [-3.4, 0.77, 3.9, 5.2, 6.2], "log10_prefactor": 12.0}, {"step": "W(C6H6)2* + O* → W(cyclo[CCHCHCHCHCH])(C6H6)* + OH*", "rev-vdW-DF2": [-3.38, 1.33, -0.5, 1.7, 3.3], "r²SCAN+rVV10": [-3.76, 1.44, -1.7, 0.7, 2.5], "optB88-vdW": [-3.27, 1.35, -0.8, 1.5, 3.1], "RPBE": [-2.47, 1.38, -1.1, 1.3, 2.9], "bonds_at_the_saddle": "C–H 1.45 Å, H–O 1.18 Å", "log10_prefactor": 13.4}, {"step": "W(C6H6)2* → W(C6H6)2(g)", "rev-vdW-DF2": [1.89, 1.89, -4.3, -0.8, 1.7], "r²SCAN+rVV10": [2.2, 2.2, -7.7, -3.6, -0.7], "optB88-vdW": [1.69, 1.69, -2.2, 1.0, 3.2], "RPBE": [0.03, 0.03, 13.0, 13.1, 13.1], "log10_prefactor": 15.8}], "O2*": [{"step": "O2* → 2 O*, with no saddle by assumption", "values": "as above"}, {"step": "O2* → 2 O*", "rev-vdW-DF2": [-6.97, 0.11, 11.4, 11.6, 11.7], "r²SCAN+rVV10": [-7.58, 0.09, 11.6, 11.8, 11.9], "optB88-vdW": [-6.98, 0.1, 11.5, 11.6, 11.8], "RPBE": [-6.43, 0.18, 10.6, 10.9, 11.2], "bonds_at_the_saddle": "O–O 1.30 Å", "log10_prefactor": 12.5}, {"step": "O2* → O2(g)", "rev-vdW-DF2": [1.62, 1.62, -0.9, 2.0, 4.0], "r²SCAN+rVV10": [1.41, 1.41, 1.3, 3.8, 5.5], "optB88-vdW": [1.65, 1.65, -1.2, 1.7, 3.7], "RPBE": [1.17, 1.17, 3.9, 5.9, 7.3], "log10_prefactor": 16.2}], "H2*": [{"step": "H2* → 2 H*", "values": "as above"}, {"step": "H2* → H2(g)", "values": "as above"}], "C6H6*": [{"step": "C6H6* → cyclo[CCHCHCHCHCH]* + H*", "rev-vdW-DF2": [-0.04, 0.84, 5.8, 7.1, 8.1], "r²SCAN+rVV10": [-0.09, 5.1, 6.5, 7.6], "optB88-vdW": [-0.04, 0.87, 5.5, 6.9, 7.9], "RPBE": [-0.03, 0.89, 5.3, 6.7, 7.7], "bonds_at_the_saddle": "C–H 1.68 Å", "log10_prefactor": 14.5}, {"step": "C6H6* → CHCHCHCHCHCH*", "rev-vdW-DF2": [-0.45, 0.97, 3.1, 4.8, 6.0], "r²SCAN+rVV10": [-0.64, 0.99, 2.8, 4.6, 5.8], "optB88-vdW": [-0.32, 1.0, 2.7, 4.5, 5.7], "RPBE": [-0.34, 1.0, 2.7, 4.4, 5.7], "bonds_at_the_saddle": "C–C 1.96 Å", "log10_prefactor": 13.3}, {"step": "C6H6* + O* → cyclo[CCHCHCHCHCH]* + OH*", "rev-vdW-DF2": [1.24, 1.49, -2.0, 0.6, 2.4], "r²SCAN+rVV10": [1.31, 1.59, -3.1, -0.3, 1.7], "optB88-vdW": [1.23, 1.54, -2.5, 0.2, 2.0], "RPBE": [1.26, 1.58, -3.0, -0.2, 1.7], "bonds_at_the_saddle": "C–H 1.58 Å, H–O 1.16 Å", "log10_prefactor": 13.7}, {"step": "C6H6* → C6H6(g)", "values": "as above"}]}, "the_precursor_alone": {"about": "One dose and purge of the precursor on the clean face at 400 °C, in rev-vdW-DF2's simulation.", "gases_given_off_less_taken_up_per_nm2": {"H2(g)": 7.0, "W(C6H6)2(g)": -1.5, "C6H6(g)": 0.73}, "left_on_each_nm2": {"C2*": 7.0}, "one_of_its_routes": "W(C6H6)2(g) → W(s) + C6H6(g) + 3 H2(g) + 3 C2*", "steps": [{"step": "W(C6H6)2(g) → W(C6H6)2*", "values": "as above"}, {"step": "W(C6H6)2* → W(cyclo[CCHCHCHCHCH])(C6H6)* + H*", "values": "as above"}, {"step": "W(cyclo[CCHCHCHCHCH])(C6H6)* → W(C6H6)* + cyclo[CCHCHCHCHCH]*", "values": "as above"}, {"step": "W(C6H6)* → W* + C6H6*", "values": "as above"}, {"step": "C6H6* → C6H6(g)", "values": "as above"}, {"step": "cyclo[CCHCHCHCHCH]* → CHCHCHCHCCH*", "values": "as above"}, {"step": "CHCHCHCHCCH* → CHCCHCHCCH* + H*", "values": "as above"}, {"step": "CHCCHCHCCH* → CHCCHCHC* + CH*", "values": "as above"}, {"step": "CHCCHCHC* → CCHCHC* + CH*", "values": "as above"}, {"step": "CCHCHC* → CCHCC* + H*", "values": "as above"}, {"step": "CCHCC* → CHC* + C2*", "values": "as above"}, {"step": "CHC* → C2* + H*", "values": "as above"}, {"step": "CH* → C* + H*", "times": "2", "values": "as above"}, {"step": "2 C* → C2*", "values": "as above"}, {"step": "2 H* → H2*", "times": "3", "values": "as above"}, {"step": "H2* → H2(g)", "times": "3", "values": "as above"}, {"step": "W* → W(s)", "values": "as above"}]}, "by_thermodynamics": {"about": "Each reactant's most favourable overall reaction by itself or with the film, whatever its rate, among the calculated solids and this network's gases, by rev-vdW-DF2's free energy at 300 °C.", "W(C6H6)2": {"reaction": "11 W(s) + W(C6H6)2(g) → 12 WC(s) + 6 H2(g)", "electronic energy, and free energy at 200, 300 and 400 °C with each gas at 1 bar, in eV": {"rev-vdW-DF2": [-8.59, -12.39, -12.88, -13.36], "r²SCAN+rVV10": [-8.09, -11.89, -12.38, -12.86], "optB88-vdW": [-8.11, -11.91, -12.4, -12.88], "RPBE": [-4.4, -8.21, -8.69, -9.18]}, "agreement": "The functionals agree on the sign at 300 °C, where they differ by up to 4.19 eV, or 36% of its mean size."}, "O2": {"reaction": "0.7234 W(s) + O2(g) → 0.04255 W17O47(s)", "electronic energy, and free energy at 200, 300 and 400 °C with each gas at 1 bar, in eV": {"rev-vdW-DF2": [-6.19, -5.28, -5.1, -4.92], "r²SCAN+rVV10": [-6.32, -5.42, -5.24, -5.06], "optB88-vdW": [-6.47, -5.56, -5.38, -5.2], "RPBE": [-5.42, -4.51, -4.33, -4.15]}, "agreement": "The functionals agree on the sign at 300 °C, where they differ by up to 1.05 eV, or 21% of its mean size."}, "H2": "none"}, "decomposition_in_the_gas": {"method": "Single points in Gaussian bases in our DFT code, on PBE0-D3(BJ) structures, for the single steps that a search with the learned potential OrbMol-v2 found likeliest. Saddles have transition-state theory's rates, and bonds that break without one a ceiling, from rejoining at every collision. The rates are for 10 Pa of the vapour in 100 Pa of N2, and are forward ones alone, so less is lost where the products rejoin. Surfaces, chains and routes of several steps aren't counted, and can be far faster. Against 5 measured rates of silanes' and aluminium alkyls' eliminations at high pressure, the rates were off by a mean factor of 18.1 in ωB97M-V, 19.8 in PBE0-D3(BJ) and 86.0 in r²SCAN-D4. As free-energy barriers, in ωB97M-V, 8 differences between them of over 0.2 eV (0.68 on average) were 29% off, and 100% had the right sign. So ωB97M-V missed our pass mark (tenfold, with differences under 50% off and 85% right in sign). No transition metal's rate was checked, nor the slowing at low pressure. These rates aren't in the simulation.", "W(C6H6)2": {"fastest_at_400_°C": "W(C6H6)2 → W(C6H6) + C6H6", "log10 of a ceiling on the calculated channels' forward rate per second at 200, 300 and 400 °C": {"ωB97M-V": [-22.9, -15.5, -10.2], "PBE0-D3(BJ)": [-22.8, -15.4, -10.2], "r²SCAN-D4": [-22.5, -15.1, -10.0], "ωB97M(2)": [-27.0, -18.9, -13.1]}}, "O2": {"fastest_at_400_°C": "O2 → 2 O", "log10 of a ceiling on the calculated channels' forward rate per second at 200, 300 and 400 °C": {"ωB97M-V": [-48.3, -38.7, -32.0], "PBE0-D3(BJ)": [-49.1, -39.4, -32.5], "r²SCAN-D4": [-51.4, -41.2, -34.1], "ωB97M(2)": [-47.9, -38.4, -31.7], "CCSD(T)": [-45.8, -36.6, -30.2]}}, "H2": {"fastest_at_400_°C": "H2 → 2 H", "log10 of a ceiling on the calculated channels' forward rate per second at 200, 300 and 400 °C": {"ωB97M-V": [-39.8, -31.6, -25.8], "PBE0-D3(BJ)": [-38.0, -30.1, -24.5], "r²SCAN-D4": [-39.4, -31.3, -25.6], "ωB97M(2)": [-39.8, -31.6, -25.8], "CCSD(T)": [-40.2, -31.9, -26.1]}}}}, "simulated_growth": {"about": "Simulated every 25 °C. Growth is the metal's atoms a nm² in the last cycle, and counts from 0.15. It's unlimited, as in chemical vapour deposition, if it's over 30 or if a dose of the precursor by itself still deposits over a quarter as much after 200 to 1,900 s of it, on the shared steps, which lack any traps or routes that this cycle's add. That deposit may then still be changing, by tenfold or more. What one reactant deposits otherwise is named at about that share, and etching is a net loss of the metal. Such rates assume an endless supply of gas. Self-limited growth needn't be saturated, since the cycle may clear the residues that stop a reactant by itself. A window is where growth is self-limited, the metal's share of the deposit is within 9 at.% of the film's, the precursor doesn't go on depositing with its residues, and no foreign solid is named. One is named only if it's favoured at the end of every dose (in unlimited growth, of the precursor's), among the elements and the incomplete set of compounds, nearly all binary, that were calculated. The face also has to hold over one atom a nm² of each of its foreign elements, even if only in whole ligands, so a solid may be favoured within a window too. Of several, the one that gains most for each of its atoms is named, though another may be more stable. All four functionals put every checked deposition from a halide, a carbonyl or RuO4 too far uphill, by about half of its enthalpy's mean size, so a lack of growth, or etching, may be false even where they agree.", "doubt": "The precursor's carbon has no sink in the model's main runs, so any that stays shuts the face, and limits the growth by assumption. A lack of deposition by the precursor alone, or a window's upper end, is therefore no sign that it's stable. In the other limit, if its carbon can also become graphite with no barrier, which may be too easy, the precursor alone first goes on depositing at 200 °C in rev-vdW-DF2. Only bare C atoms and chains become graphite, so any other fragments can jam the face, and delay that by over 100 K. Near or below the simulated amounts of O*, DFT's layers rebuild the face or react, so their saturation is unsure, and a real face may go on reacting. Whether rev-vdW-DF2 has a window rests on which adsorbates are assumed to crowd each other.", "rev-vdW-DF2": {"outcomes": {"50 to 275 °C": "no growth of W, with solid W17O47 favoured", "300 to 650 °C": "self-limited growth"}, "°C": [100, 150, 200, 250, 300, 350, 400], "W in a cycle": [0, 0, 0, 0, 2.1, 2.2, 2.0], "W from the precursor alone, with no sink for its carbon": [0, 0, 0, 0, 0, 0, 0], "W from the precursor alone, if its residues can form solids, and its carbon graphite, with no barrier": [0, 0, 3.9, 260, 720, 500, 290], "earlier_cycles_that_did_grow_where_the_last_doesn't,_if_ten_or_more": {"275 °C": 57}, "C left in broken ligands by its first dose": [8.3, 8.3, 8.3, 15, 14, 14, 14], "at_275_°C_where_the_cycles_give_no_growth": {"left_on_each_nm2": {"O*": 14, "WO(C6H6)*": 1.9}}}, "r²SCAN+rVV10": {"outcomes": {"50 °C": "no growth of W, with solid W17O47 favoured", "75 °C": "no growth of W, with solid WO3 favoured", "100 °C": "no growth of W, with solid W17O47 favoured", "125 °C": "no growth of W, with solid WO3 favoured", "150 to 325 °C": "no growth of W, with solid W17O47 favoured", "350 to 400 °C": "self-limited growth, with solid WO2 favoured", "425 to 650 °C": "self-limited growth"}, "°C": [100, 150, 200, 250, 300, 350, 400], "W in a cycle": [0, 0, 0, 0, 0, 1.2, 2.2], "W from the precursor alone, with no sink for its carbon": [0, 0, 0, 0.021, 0, 0, 0], "W from the precursor alone, if its residues can form solids, and its carbon graphite, with no barrier": [0, 0, 0.024, 1.6, 90, 140, 100], "still_changing_in_the_last_cycle": "350 °C", "earlier_cycles_that_did_grow_where_the_last_doesn't,_if_ten_or_more": {"300 °C": 39, "325 °C": 60}, "C left in broken ligands by its first dose": [8.3, 8.3, 8.3, 12, 13, 14, 14], "at_325_°C_where_the_cycles_give_no_growth": {"left_on_each_nm2": {"O*": 14, "WO(C6H6)*": 1.9, "H*": 0.57}, "most_limiting_step": "2 OH* → H2O* + O*, in the dose and purge of H2. Its barrier on the bare face is 0.45 eV. Made ten times faster both ways, it raises the growth a few cycles later from 7.6e-08 to 0.00018, the most of 2 tried that pile up no residue. Over the last 20 of 200 more cycles the mean growth is 0.00018 with that haste, and 8e-08 without."}}, "optB88-vdW": {"outcomes": {"50 to 275 °C": "no growth of W, with solid W17O47 favoured", "300 °C": "self-limited growth, with solid W17O47 favoured", "325 to 650 °C": "self-limited growth"}, "°C": [100, 150, 200, 250, 300, 350, 400], "W in a cycle": [0, 0, 0, 0, 1.9, 2.0, 1.9], "W from the precursor alone, with no sink for its carbon": [0, 0, 0, 0, 0, 0, 0], "W from the precursor alone, if its residues can form solids, and its carbon graphite, with no barrier": [0, 1.4, 15, 140, 180, 120, 79], "C left in broken ligands by its first dose": [8.3, 14, 14, 14, 13, 13, 13], "at_275_°C_where_the_cycles_give_no_growth": {"left_on_each_nm2": {"O*": 17, "WO(C6H6)*": 1.9}}}, "RPBE": {"outcomes": {"50 to 150 °C": "no growth of W, with solid WO3 favoured", "175 to 375 °C": "no growth of W, with solid W17O47 favoured", "400 to 650 °C": "no growth of W"}, "°C": [100, 150, 200, 250, 300, 350, 400], "W in a cycle": [0, 0, 0, 0, 0, 0.0059, 0.013], "W from the precursor alone, with no sink for its carbon": [0, 0, 0, 0, 0, 0, 0.0057], "W from the precursor alone, if its residues can form solids, and its carbon graphite, with no barrier": [0, 0, 0, 0, 0, 0, 0.0057], "C left in broken ligands by its first dose": [0, 0, 0, 0.0078, 0.019, 0.04, 0.078], "at_400_°C_where_the_cycles_give_no_growth": {"left_on_each_nm2": {"O*": 14}, "most_limiting_step": "W(C6H6)2* → W(cyclo[CCHCHCHCHCH])(C6H6)* + H*, in the dose and purge of W(C6H6)2. Its barrier on the bare face is 0.66 eV. Made ten times faster both ways, it raises the growth a few cycles later from 0.013 to 0.12, the most of 24 tried that pile up no residue. Over the last 20 of 200 more cycles the mean growth is 0.12 with that haste, and 0.013 without."}}, "rev-vdW-DF2, if every adsorbate crowds every other": {"50 to 75 °C": "no growth of W, with solid W17O47 favoured", "100 to 125 °C": "no growth of W", "150 to 275 °C": "no growth of W, with solid C favoured", "300 to 650 °C": "no growth of W, with solid W17O47 favoured"}}, "one_simulated_cycle": {"about": "Cycle 3 of rev-vdW-DF2's simulation at 350 °C, on each nm². Only the largest amounts are given.", "doses": [{"dose": "W(C6H6)2", "gases_given_off_less_taken_up": {"H2(g)": 7.0, "W(C6H6)2(g)": -2.2, "C6H6(g)": 2.2, "CO(g)": 0.051}, "left_after_its_purge": {"O*": 14, "C2*": 6.9, "C*": 0.1}}, {"dose": "O2", "gases_given_off_less_taken_up": {"O2(g)": -17, "CO2(g)": 14}, "left_after_its_purge": {"O*": 19}}, {"dose": "H2", "gases_given_off_less_taken_up": {"H2(g)": -5.3, "H2O(g)": 5.3}, "left_after_its_purge": {"O*": 14}}]}, "simulated_window_up_to_400_°C": {"rev-vdW-DF2": "300 to 400 °C", "r²SCAN+rVV10": "none", "optB88-vdW": "325 to 400 °C", "RPBE": "none", "agreement": "The functionals disagree on whether there is one.", "rev-vdW-DF2, if every adsorbate crowds every other": "none", "what the precursor's own deposition leaves of each window if its carbon can also become graphite with no barrier": {"rev-vdW-DF2": "none", "optB88-vdW": "none"}, "caveat": "Within rev-vdW-DF2's window, a long dose of the precursor by itself favours solid WC. It might go on decomposing on that solid, which the model can't show, so a real window may end far lower.", "solids_within_a_cycle": "At 350 °C rev-vdW-DF2 favours solid WC after W(C6H6)2, by 0.44 eV an atom; and W17O47 after O2, by 1.70 eV an atom; and W17O47 after H2, by 0.49 eV an atom. The model keeps such atoms on top, for another dose to remove, so a real film may be less pure, or that solid.", "self-limited growth, without the window's other conditions": {"rev-vdW-DF2": "300 to 400 °C", "r²SCAN+rVV10": "350 to 400 °C", "optB88-vdW": "300 to 400 °C", "RPBE": "none"}}}